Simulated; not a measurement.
{"formula": "V2Ru2SbAs", "space_group": "Pm", "property": "relaxed structure and formation energy", "method": {"name": "r²SCAN", "program": "dft", "known_error": "On compounds other than oxides and halides in our tests, it missed measured formation enthalpies by 0.06 eV per atom and volumes by 1.6% on average. Its competing phases and elements may have used any of our builds. Put on one zero, their energies agreed within 0.13 meV per atom in nine of ten, but about one magnetic run in fifty ended in another state."}, "notes": ["A learned potential took the relaxation's first steps, and DFT finished it. No distortion of lower symmetry was looked for, except any that an order of spins or orbitals brings, so the crystal may be unstable against one.", "The values with spin–orbit coupling rest on a further run, with no atom moved. All the others leave it out.", "The hull is built from a list of measured and predicted phases of these elements, in the same method. Most of those were relaxed by a learned potential and then loosely by DFT, which in a few left the potential's cell as it was.", "In our tests the cohesive energies of 22 transition metals missed by 0.4 eV per atom on average, and a compound carries its elements' errors in proportion.", "A label such as V1 counts that element's sites, in the structure's order.", "Our list of phases has no other structure of this formula, so none was compared."], "caution": "Some of these results are doubtful; see the notes after them.", "structure": {"cell": {"a": 10.185, "b": 4.15, "c": 10.217, "beta": 109.51}, "sites": [["V", "1a", 0, 0, 0], ["V", "1a", 0.242, 0, 0.7532], ["V", "1a", 0.4926, 0, 0.5073], ["V", "1a", 0.7467, 0, 0.2662], ["V", "1b", 0.1206, 0.5, 0.3916], ["V", "1b", 0.3717, 0.5, 0.1315], ["V", "1b", 0.6155, 0.5, 0.877], ["V", "1b", 0.8737, 0.5, 0.6303], ["Ru", "1a", 0.0005, 0, 0.7535], ["Ru", "1a", 0.2406, 0, 0.512], ["Ru", "1a", 0.5038, 0, 0.2649], ["Ru", "1a", 0.7448, 0, 0.0053], ["Ru", "1b", 0.1241, 0.5, 0.1209], ["Ru", "1b", 0.3632, 0.5, 0.8738], ["Ru", "1b", 0.6103, 0.5, 0.6243], ["Ru", "1b", 0.8724, 0.5, 0.393], ["Sb", "1a", 0.2458, 0, 0.2593], ["Sb", "1a", 0.4936, 0, 0.0074], ["Sb", "1a", 0.7453, 0, 0.7536], ["Sb", "1b", 0.8743, 0.5, 0.1364], ["As", "1a", 0.9943, 0, 0.5075], ["As", "1b", 0.1194, 0.5, 0.8762], ["As", "1b", 0.3671, 0.5, 0.6304], ["As", "1b", 0.6212, 0.5, 0.3842]], "relaxed_in": "r²SCAN", "before_relaxation": {"source": "a calculated one from the Open Quantum Materials Database", "space_group": "Pm", "cell": {"a": 10.221, "b": 4.165, "c": 10.254, "beta": 109.51}, "sites": [["V", "1a", 0, 0, 0], ["V", "1a", 0.2424, 0, 0.7528], ["V", "1a", 0.4933, 0, 0.5068], ["V", "1a", 0.7469, 0, 0.2656], ["V", "1b", 0.1211, 0.5, 0.391], ["V", "1b", 0.3718, 0.5, 0.1312], ["V", "1b", 0.6158, 0.5, 0.8764], ["V", "1b", 0.8744, 0.5, 0.6301], ["Ru", "1a", 0.0011, 0, 0.7534], ["Ru", "1a", 0.2415, 0, 0.5119], ["Ru", "1a", 0.5038, 0, 0.2643], ["Ru", "1a", 0.7449, 0, 0.0047], ["Ru", "1b", 0.124, 0.5, 0.121], ["Ru", "1b", 0.3633, 0.5, 0.8732], ["Ru", "1b", 0.611, 0.5, 0.6237], ["Ru", "1b", 0.8728, 0.5, 0.3925], ["Sb", "1a", 0.2461, 0, 0.2591], ["Sb", "1a", 0.4937, 0, 0.007], ["Sb", "1a", 0.7459, 0, 0.7532], ["Sb", "1b", 0.8742, 0.5, 0.1361], ["As", "1a", 0.9949, 0, 0.5069], ["As", "1b", 0.1195, 0.5, 0.8763], ["As", "1b", 0.3679, 0.5, 0.6299], ["As", "1b", 0.6217, 0.5, 0.3835]]}}, "values": {"formation_energy_eV_per_atom": -0.373, "energy_above_hull_meV_per_atom": 42, "cohesive_energy_eV_per_atom": 4.93, "band_gap_eV": 0.35, "gap_is_direct": false, "least_direct_gap_eV": 0.69, "density_g_per_cm3": 8.17, "volume_Å3_per_atom": 16.96, "magnetic_order": "none", "formation_energy_with_spin_orbit_eV_per_atom": -0.371, "band_gap_with_spin_orbit_eV": 0.35, "least_direct_gap_with_spin_orbit_eV": 0.68, "dimensions_of_bonding": 3, "is_polar": true, "nearest_neighbours_Å": {"V–Ru": 2.42, "Ru–As": 2.48, "Ru–Sb": 2.57}, "neighbours": {"V1 and V6": "4 Ru at 2.49 to 2.62 Å, 2 As at 2.90 to 2.99 Å and 4 Sb at 2.92 to 3.01 Å", "V2": "4 Ru (2 at 2.46 and 2 at 2.52 Å), 5 As (1 at 2.90, 2 at 2.91 and 2 at 2.93 Å) and 1 Sb at 2.98 Å", "V3 and V8": "4 Ru at 2.42 to 2.66 Å, 2 Sb at 2.91 to 2.95 Å and 4 As at 2.89 to 2.95 Å", "V4 and V5": "4 Ru at 2.47 to 2.78 Å, 3 As at 2.86 to 2.90 Å and 3 Sb at 2.95 to 3.01 Å", "V7": "4 Ru (2 at 2.56 and 2 at 2.57 Å), 1 As at 2.91 Å and 5 Sb (2 at 2.95, 2 at 2.96 and 1 at 3.05 Å)", "Ru1, Ru2 and Ru8": "4 V at 2.42 to 2.58 Å, 3 As at 2.49 to 2.53 Å and 1 Sb at 2.60 to 2.63 Å", "Ru3, Ru6 and Ru7": "4 V at 2.47 to 2.66 Å, 2 As at 2.49 to 2.50 Å and 2 Sb at 2.59 to 2.61 Å", "Ru4": "4 Sb (2 at 2.57 and 2 at 2.58 Å) and 4 V (2 at 2.57, 1 at 2.62 and 1 at 2.66 Å)", "Ru5": "1 As at 2.48 Å, 4 V (1 at 2.49, 2 at 2.53 and 1 at 2.78 Å) and 3 Sb (2 at 2.58 and 1 at 2.60 Å)", "Sb1, Sb2, Sb3 and Sb4": "4 Ru at 2.57 to 2.63 Å and 6 V at 2.91 to 3.05 Å", "As1, As2, As3 and As4": "4 Ru at 2.48 to 2.53 Å and 6 V at 2.86 to 2.99 Å"}, "lowest_mixture_of_other_formulas": [{"formula": "V3Ru5", "space_group": "Pbam", "share_of_atoms": 0.375, "formation_energy_eV_per_atom": -0.29, "structure_is_by_analogy": true}, {"formula": "VAs", "space_group": "Cmcm", "share_of_atoms": 0.333, "formation_energy_eV_per_atom": -0.658, "structure_is_from": "the Materials Project"}, {"formula": "RuSb2", "space_group": "Pnnm", "share_of_atoms": 0.25, "formation_energy_eV_per_atom": -0.286, "structure_is_from": "the Materials Project"}, {"formula": "V5Ru3", "space_group": "Cmmm", "share_of_atoms": 0.042, "formation_energy_eV_per_atom": -0.367, "structure_is_from": "Alexandria"}], "energy_above_that_mixture_meV_per_atom": 42}, "notes_on_the_results": {"notes": ["With a gap as narrow as this crystal's, r²SCAN can put the wrong valley lowest, as it does in Ge.", "Through its 1 to 5 As, each V shares faces with 0 to 2 Ru, edges with 0 to 8 V and 0 to 4 Ru, and corners with 5 to 12 V (V–As–V 89 to 180°) and 4 to 10 Ru. Through their 1 to 3 As, Ru1 to Ru3 and Ru5 to Ru8 each share a face with 0 to 1 V, edges with 0 to 3 V, and corners with 6 to 9 V and 3 to 9 Ru (Ru–As–Ru 107 to 112°). That count leaves out Sb.", "The formation energy is relative to bcc V, hcp Ru, rhombohedral Sb and black As (not its usual form).", "No moments survive from a start with parallel spins.", "The band gap is indirect, from the zone-boundary point k = (0.5, 0.5, −0.5) to the zone-boundary point k = (0, 0.5, 0). The least direct gap lies at a point near k = (0.21, 0.5, −0.2). Here k is in the reciprocal axes of the conventional cell.", "In r²SCAN, a gap as narrow as this crystal's is often half the real one, or less."]}, "run_times": {"relaxation_and_ground_state": ["The learned potential PET-OMat, first guess at the structure, which DFT may not use (24 atoms): 8 s on 4 vCPUs (AMD EPYC).", "r²SCAN single point, 2 runs (24 atoms): 53 s (36 k-points) and 1.7 min (24 k-points, spin-polarised) on 4 vCPUs (Intel Xeon).", "r²SCAN single point, 2 runs (24 atoms): 15 s (100 k-points) and 22 s (128 k-points) on 16 vCPUs (AMD EPYC).", "r²SCAN relaxation (24 atoms, 48 k-points, 5 steps): 27 s on 16 vCPUs (AMD EPYC).", "r²SCAN single point with band energies, 3 runs (24 atoms, 60 k-points): from 22 s (bands at 11 k-points) to 1.9 min (bands at 118 k-points) on 16 vCPUs, summing to 2.8 min.", "r²SCAN+SOC single point with band energies (24 atoms, 36 k-points, bands at 13 k-points): 72 s on 16 vCPUs (Intel Xeon).", "Together these used 92 vCPU-minutes."]}}